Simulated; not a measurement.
{"formula": "FeO(OH)", "space_group": "Pnma", "property": "phonon spectrum", "method": {"name": "harmonic phonons by finite displacements in r²SCAN+U", "program": "The DFT code for the forces and phonopy 4.13 for the interpolation, with our own scripts for the force constants and sums", "known_error": "In our tests of r²SCAN on magnetic insulators, mostly with a U, the highest optical frequency at Γ, without any longitudinal shift, was typically 1% from the measured one and at worst 35% (17 crystals), and the entropy, which lacks the spins' part, up to 22% too low (4)."}, "notes": ["The force constants are from frozen waves at 12 distinct wavevectors, on a superlattice that is at least 9 Å across.", "The LO–TO splitting is from Born charges and ε∞ found by perturbation theory with PBEsol+U, on the crystal as relaxed in PBEsol+U, with a U of 3.5 eV on Fe, so the longitudinal modes and the highest frequency are less sure than the rest.", "The optical frequencies at Γ are without the shift of the longitudinal modes.", "On a superlattice under 10 Å across the displacements may be off by 5% or more, since it has few of the long waves on which they rest.", "The sums over the modes are given whether or not the crystal survives to each temperature, and leave out anharmonicity, thermal expansion and the spins' part.", "An instability between the calculated wavevectors could be missed, as could a weak one to a uniform strain.", "The Debye temperature is that of a Debye spectrum with the same mean frequency, and can lie far from the usual one, which rests on the sound waves.", "The dispersion's lines are in the reciprocal axes of the conventional cell, and run from Γ up to the wave that doubles the primitive cell. A point with * is interpolated, which is least sure for the lowest branches, and can make a real mode imaginary. At ζ = 0 the longitudinal modes have their shift for that direction. On a superlattice under 10 Å across, a low mode with * can be off by half or more, as one was in our test of HfVGe.", "Wavevectors q are in the reciprocal axes of the conventional cell.", "The remaining notes are on the crystal's structure and ground state.", "In our tests on oxides, the gap in r²SCAN with a U missed measured ones by 0.5 eV on average, and was about as often too wide as too narrow.", "r²SCAN+U can choose the wrong magnetic order, or give one to a crystal that really has none."], "structure": {"cell": {"a": 9.986, "b": 3.027, "c": 4.615}, "sites": [["Fe", "4c", 0.1464, 0.25, 0.0522], ["O", "4c", 0.3013, 0.25, 0.8001], ["O", "4c", 0.4458, 0.25, 0.3038], ["H", "4c", 0.414, 0.25, 0.1021]], "relaxed_in": "r²SCAN+U (U = 2.5 eV on Fe)", "starting_structure": "a measured one from the Crystallography Open Database"}, "values": {"has_imaginary_modes": false, "highest_frequency_cm-1": 3436, "optical_frequencies_at_gamma_cm-1": [94, 114, 133, 167, 196, 204, 243, 250, 255, 262, 263, 286, 301, 303, 306, 337, 358, 389, 391, 393, 394, 398, 413, 421, 423, 450, 471, 487, 526, 549, 553, 653, 677, 831, 832, 911, 912, 920, 965, 1037, 1038, 3330, 3337, 3342, 3349], "highest_longitudinal_frequency_at_gamma_cm-1": 3436, "frequencies_at_zone_boundary_cm-1": {"q = (1/2, 0, 0)": [62, 62, 69, 69, 124, 124, 157, 157, 223, 223, 263, 263, 264, 264, 293, 293, 304, 304, 368, 368, 392, 392, 400, 400, 422, 422, 425, 425, 478, 478, 520, 520, 551, 551, 675, 675, 831, 831, 911, 911, 964, 964, 1038, 1038, 3333, 3333, 3353, 3353], "q = (1/2, 0, 1/2)": [104, 104, 109, 109, 145, 145, 182, 182, 224, 224, 248, 248, 261, 261, 302, 302, 304, 304, 348, 348, 387, 387, 392, 392, 406, 406, 409, 409, 486, 486, 497, 497, 638, 638, 653, 653, 859, 859, 886, 886, 939, 939, 1033, 1033, 3339, 3339, 3383, 3383], "q = (0, 0, 1/2)": [109, 109, 122, 122, 145, 145, 163, 163, 216, 216, 258, 258, 261, 261, 302, 302, 313, 313, 343, 343, 386, 386, 393, 393, 406, 406, 409, 409, 483, 483, 500, 500, 635, 635, 655, 655, 859, 859, 886, 886, 938, 938, 1033, 1033, 3339, 3339, 3383, 3383], "q = (0, 1/2, 1/2)": [157, 157, 163, 163, 186, 186, 218, 218, 279, 279, 285, 285, 296, 296, 331, 331, 353, 353, 367, 367, 387, 387, 390, 390, 434, 434, 455, 455, 495, 495, 501, 501, 600, 600, 603, 603, 900, 900, 906, 906, 1011, 1011, 1017, 1017, 3334, 3334, 3337, 3337], "q = (1/2, 1/2, 1/2)": [161, 161, 161, 161, 201, 201, 201, 201, 279, 279, 279, 279, 318, 318, 318, 318, 357, 357, 357, 357, 391, 391, 391, 391, 444, 444, 444, 444, 499, 499, 499, 499, 602, 602, 602, 602, 903, 903, 903, 903, 1014, 1014, 1014, 1014, 3335, 3335, 3335, 3335], "q = (0, 1/2, 0)": [178, 178, 181, 181, 183, 183, 202, 202, 267, 267, 283, 283, 320, 320, 322, 322, 342, 342, 356, 356, 388, 388, 420, 420, 437, 437, 453, 453, 508, 508, 518, 518, 592, 592, 595, 595, 897, 897, 904, 904, 1014, 1014, 1015, 1015, 3332, 3332, 3335, 3335], "q = (1/2, 1/2, 0)": [180, 180, 180, 180, 192, 192, 192, 192, 275, 275, 275, 275, 317, 317, 317, 317, 350, 350, 350, 350, 407, 407, 407, 407, 444, 444, 444, 444, 513, 513, 513, 513, 594, 594, 594, 594, 900, 900, 900, 900, 1015, 1015, 1015, 1015, 3334, 3334, 3334, 3334]}, "dispersion_cm-1": {"(ζ, 0, 0)": {"ζ = 0": [0, 0, 0, 94, 114, 133, 167, 198, 204, 243, 250, 255, 262, 263, 286, 301, 303, 306, 358, 386, 389, 393, 394, 397, 413, 421, 423, 437, 471, 487, 501, 526, 549, 553, 668, 677, 831, 832, 911, 912, 954, 965, 1037, 1038, 3330, 3337, 3349, 3364], "ζ = 1/4*": [33, 35, 62, 87, 97, 145, 164, 174, 205, 243, 255, 261, 263, 263, 287, 300, 302, 305, 360, 380, 390, 393, 396, 400, 416, 422, 423, 434, 474, 483, 510, 525, 550, 552, 671, 677, 831, 831, 911, 912, 958, 966, 1037, 1038, 3331, 3336, 3349, 3360], "ζ = 1/2": [62, 62, 69, 69, 124, 124, 157, 157, 223, 223, 263, 263, 264, 264, 293, 293, 304, 304, 368, 368, 392, 392, 400, 400, 422, 422, 425, 425, 478, 478, 520, 520, 551, 551, 675, 675, 831, 831, 911, 911, 964, 964, 1038, 1038, 3333, 3333, 3353, 3353]}, "(0, ζ, 0)": {"ζ = 0": [0, 0, 0, 94, 114, 133, 167, 196, 204, 243, 250, 255, 263, 286, 301, 303, 306, 311, 337, 358, 389, 391, 393, 397, 413, 421, 423, 450, 471, 487, 526, 549, 553, 558, 653, 677, 831, 858, 911, 912, 920, 965, 1037, 1038, 3330, 3337, 3342, 3349], "ζ = 1/4": [104, 113, 133, 167, 175, 187, 199, 233, 250, 264, 264, 266, 283, 294, 304, 320, 326, 340, 342, 347, 375, 383, 395, 398, 413, 432, 464, 471, 477, 494, 530, 534, 555, 584, 633, 641, 873, 893, 896, 898, 975, 991, 1024, 1026, 3330, 3335, 3338, 3342], "ζ = 1/2": [178, 178, 181, 181, 183, 183, 202, 202, 267, 267, 283, 283, 320, 320, 322, 322, 342, 342, 356, 356, 388, 388, 420, 420, 437, 437, 453, 453, 508, 508, 518, 518, 592, 592, 595, 595, 897, 897, 904, 904, 1014, 1014, 1015, 1015, 3332, 3332, 3335, 3335]}, "(0, 0, ζ)": {"ζ = 0": [0, 0, 0, 94, 114, 133, 167, 196, 204, 246, 250, 255, 262, 263, 301, 303, 306, 313, 337, 358, 389, 391, 394, 397, 404, 413, 421, 423, 450, 487, 501, 526, 549, 634, 653, 677, 831, 832, 911, 912, 920, 966, 1037, 1038, 3330, 3337, 3342, 3436], "ζ = 1/4*": [64, 67, 101, 125, 129, 129, 161, 172, 216, 239, 246, 259, 261, 262, 301, 305, 306, 322, 338, 354, 378, 387, 392, 394, 399, 415, 417, 419, 469, 473, 494, 521, 596, 642, 649, 668, 842, 842, 901, 902, 926, 955, 1035, 1036, 3335, 3336, 3360, 3416], "ζ = 1/2": [109, 109, 122, 122, 145, 145, 163, 163, 216, 216, 258, 258, 261, 261, 302, 302, 313, 313, 343, 343, 386, 386, 393, 393, 406, 406, 409, 409, 483, 483, 500, 500, 635, 635, 655, 655, 859, 859, 886, 886, 938, 938, 1033, 1033, 3339, 3339, 3383, 3383]}}, "density_of_states": {"bin_width_cm-1": 200, "percent_of_modes": [14, 35, 20, 6, 11, 5, 0, 0, 0, 0, 0, 0, 0, 0, 0, 0, 8, 0]}, "mean_frequency_cm-1": 699, "mean_frequency_by_element_cm-1": {"Fe": 251, "O": 444, "H": 1659}, "debye_temperature_of_the_mean_frequency_K": 1342, "widest_gap_cm-1": 2292, "branch_groups": [{"branches": 36, "range_cm-1": [0, 677], "kinetic_energy_percent": {"O": 65, "Fe": 33}}, {"branches": 4, "range_cm-1": [831, 912], "kinetic_energy_percent": {"H": 94}}, {"branches": 4, "range_cm-1": [920, 1038], "kinetic_energy_percent": {"H": 93}}, {"branches": 4, "range_cm-1": [3330, 3436], "kinetic_energy_percent": {"H": 94}}], "zero_point_energy_meV_per_atom": 130.1, "vibrational_free_energy_meV_per_atom": {"50 K": 130, "100 K": 129, "200 K": 124, "298 K": 113, "600 K": 50, "1000 K": -82}, "vibrational_entropy_J_per_K_mol_atoms": {"50 K": 0.4, "100 K": 2.3, "200 K": 7.9, "298 K": 13.3, "600 K": 26.0, "1000 K": 36.9}, "isochoric_heat_capacity_J_per_K_mol_atoms": {"50 K": 1.2, "100 K": 4.9, "200 K": 11.6, "298 K": 15.5, "600 K": 20.3, "1000 K": 22.2}, "isochoric_specific_heat_at_298_K_J_per_g_K": 0.698, "mean_on_site_force_constant_N_per_m": {"Fe": 258, "O": 289, "H": 241}, "rms_displacement_along_one_axis_at_298_K_Å": {"Fe": 0.066, "O": 0.075, "H": 0.137}, "rms_displacement_along_one_axis_at_0_K_Å": {"Fe": 0.039, "O": 0.055, "H": 0.126}, "rms_displacement_by_axis_at_298_K_Å": {"Fe": {"a": 0.065, "b": 0.061, "c": 0.072}, "O": {"a": 0.076, "b": 0.075, "c": 0.075}, "H": {"a": 0.149, "b": 0.152, "c": 0.103}}}, "measured": ["The measured heat capacity is 18.47 J/(K·mol of atoms), at 296 K, from summed Debye and Einstein functions (assessed by Gleason et al., 2008).", "The measured standard entropy is 14.93 J/(K·mol of atoms), at standard temperature, from the subambient heat capacity (Majzlan et al., American Mineralogist, 2003).", "The measured highest infrared-active phonon that isn't an LO mode is 3130 cm⁻¹, an O–H stretch, at 295 K, by infrared spectroscopy (Weckler and Lutz, European Journal of Solid State and Inorganic Chemistry, 1998).", "A measured heat capacity is at constant pressure, and so tends to lie above one at constant volume. It also includes any share of the spins and of the conduction electrons.", "A measured entropy includes any share of the spins and of the conduction electrons, and what expansion adds, which a value at a fixed volume leaves out.", "A measured frequency includes anharmonicity, which a harmonic one leaves out, and a mode that the measurement doesn't see can lie higher.", "Measured: heat capacity 73.88 J/(mol K) (powder, 296 K, Debye-Einstein fit to the calorimetric data of Majzlan et al.).", "Measured: heat capacity 74.32 J/(mol K) (goethite).", "Measured: highest zone-centre phonon 3082 cm⁻¹ (alpha, orthorhombic goethite, single crystal, 300 K, Raman).", "Measured: standard entropy 60.5 J/(mol K) (goethite (α), 298 K).", "Measured: standard entropy 60.38 J/(mol K) (goethite, 298.15 K)."], "ground_state": {"method": "r²SCAN+U", "program": "dft", "energy_above_hull_meV_per_atom": 0, "magnetic_order": "antiferromagnetic"}, "notes_on_the_results": {"notes": ["The zone's boundary is listed only where a wave doubles the cell. The softest mode there has 66% of its kinetic energy on Fe and 33% on O, and moves the atoms mostly along c.", "The forces are those of its calculated antiferromagnetic order at 0 K."]}, "run_times": {"this_property": ["r²SCAN+U single point (16 atoms, 192 k-points, spin-polarised): 39 s on 4 vCPUs (AMD EPYC).", "r²SCAN+U single point, 88 runs (spin-polarised): from 15 s (16 atoms, 192 k-points) to 1.8 min (64 atoms, 48 k-points) on 16 vCPUs (AMD EPYC), summing to 66 min.", "PBEsol+U single point, 2 runs (16 atoms, spin-polarised): 10 s (64 k-points) and 24 s (288 k-points) on 4 vCPUs (AMD EPYC).", "PBEsol+U relaxation (16 atoms, 64 k-points, spin-polarised, 8 steps): 22 s on 4 vCPUs (AMD EPYC).", "PBEsol+U single point with band energies (16 atoms, 288 k-points, bands at 98 k-points, spin-polarised): 17 s on 16 vCPUs (AMD EPYC).", "PBEsol+U single point with band energies (16 atoms, 288 k-points, bands at 4 k-points, spin-polarised): 25 s on 4 vCPUs (AMD EPYC).", "PBEsol+U DFPT permittivity and Born charges with their ground state (16 atoms, 112 k-points, further k-points of its own for the field's response, spin-polarised): 27 s on 16 vCPUs (AMD EPYC).", "phonopy, phonon spectrum and thermal properties from given force constants (16 atoms): 3 s on 4 vCPUs (AMD EPYC).", "phonopy, phonon density of states from given force constants (16 atoms): 2 s on 4 vCPUs (AMD EPYC).", "phonopy, phonon dispersion from given force constants (16 atoms): 2 s on 4 vCPUs (AMD EPYC).", "Together these used 18 vCPU-hours."]}}